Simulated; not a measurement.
{"formula": "Sr2RhZn3Sn4", "space_group": "P-4m2", "property": "relaxed structure and formation energy", "method": {"name": "r²SCAN", "program": "dft", "known_error": "On alloys and other crystals with few anions or none in our tests, it missed measured formation enthalpies by 0.05 eV per atom and volumes by 1.5% on average. Its competing phases and elements may have used any of our builds. Put on one zero, their energies agreed within 0.13 meV per atom in nine of ten, but about one magnetic run in fifty ended in another state."}, "notes": ["A learned potential took the relaxation's first steps, and DFT finished it. No distortion of lower symmetry was looked for, except any that an order of spins or orbitals brings, so the crystal may be unstable against one.", "The values with spin–orbit coupling rest on a further run, with no atom moved. All the others leave it out.", "The hull is built from a list of measured and predicted phases of these elements, in the same method. Most of those were relaxed by a learned potential and then loosely by DFT, which in a few left the potential's cell as it was.", "In our tests the cohesive energies of 22 transition metals missed by 0.4 eV per atom on average, and a compound carries its elements' errors in proportion.", "The states at the Fermi level are averaged over about 0.1 eV.", "A label such as Zn1 counts that element's sites, in the structure's order.", "The formation energy is relative to fcc Sr (ferromagnetic in r²SCAN, unlike the real metal; the moments lower that metal by about 8 meV per Sr atom), fcc Rh, hcp Zn and grey Sn.", "Our list of phases has no other structure of this formula, so none was compared.", "r²SCAN puts grey tin, the reference for Sn, about 0.1 eV per atom too far below white tin, the metal (against the real difference in Mehl et al., arXiv:2010.07168). So a metal's formation energy can be about 0.1 eV too high for each Sn atom, as our fit to measured intermetallics also finds, with a wide scatter. That changes its energy above the hull only where elemental Sn is a competing phase."], "values": {"formation_energy_eV_per_atom": -0.423, "energy_above_hull_meV_per_atom": 94, "cohesive_energy_eV_per_atom": 3.07, "band_gap_eV": 0.0, "states_at_fermi_level_per_eV_per_atom": 0.45, "unenhanced_sommerfeld_coefficient_mJ_per_K2_per_mol_of_atoms": 1.06, "density_g_per_cm3": 6.63, "volume_Å3_per_atom": 23.77, "magnetic_order": "none", "formation_energy_with_spin_orbit_eV_per_atom": -0.422, "band_gap_with_spin_orbit_eV": 0.0, "states_at_fermi_level_with_spin_orbit_per_eV_per_atom": 0.45, "dimensions_of_bonding": 3, "is_polar": false, "nearest_neighbours_Å": {"Zn–Sn": 2.65, "Rh–Sn": 2.68, "Sr–Rh": 3.52}, "neighbours": {"Sr": "2 Rh at 3.52 Å, 6 Zn (2 at 3.52 and 4 at 3.54 Å) and 8 Sn (4 at 3.53 and 4 at 3.71 Å) [1 more Sn at 4.00 Å]", "Rh": "4 Sn at 2.68 Å, 4 Zn at 3.27 Å and 4 Sr at 3.52 Å", "Zn1": "4 Sn at 2.68 Å, 4 Rh at 3.27 Å and 4 Sr at 3.52 Å", "Zn2": "5 Sn (1 at 2.65 and 4 at 2.79 Å) and 4 Sr at 3.54 Å", "Sn1 and Sn2": "4 Zn at 2.79 Å, 4 Sn at 3.27 Å and 4 Sr at 3.71 Å [distorted cuboctahedron]", "Sn3": "3 Zn (1 at 2.65 and 2 at 2.68 Å), 2 Rh at 2.68 Å and 4 Sr at 3.53 Å [1 more Sr at 4.00 Å]"}, "lowest_mixture_of_other_formulas": [{"formula": "SrSn2", "space_group": "P6_3mc", "share_of_atoms": 0.6, "formation_energy_eV_per_atom": -0.604, "structure_is_by_analogy": true}, {"formula": "RhZn3", "space_group": "I4/mmm", "share_of_atoms": 0.4, "formation_energy_eV_per_atom": -0.386, "structure_is_from": "Alexandria"}], "energy_above_that_mixture_meV_per_atom": 94}, "structure": {"cell": {"a": 4.63, "c": 11.092}, "sites": [["Sr", "2g", 0, 0.5, 0.2392], ["Rh", "1a", 0, 0, 0], ["Zn", "1b", 0.5, 0.5, 0], ["Zn", "2g", 0, 0.5, 0.6399], ["Sn", "1c", 0.5, 0.5, 0.5], ["Sn", "1d", 0, 0, 0.5], ["Sn", "2g", 0, 0.5, 0.8787]], "relaxed_in": "r²SCAN", "before_relaxation": {"source": "a calculated one from the Alexandria database", "space_group": "P-4m2", "cell": {"a": 4.685, "c": 11.16}, "sites": [["Sr", "2g", 0, 0.5, 0.2361], ["Rh", "1a", 0, 0, 0], ["Zn", "1b", 0.5, 0.5, 0], ["Zn", "2g", 0, 0.5, 0.641], ["Sn", "1c", 0.5, 0.5, 0.5], ["Sn", "1d", 0, 0, 0.5], ["Sn", "2g", 0, 0.5, 0.8802]]}}, "notes_on_the_results": {"notes": ["No lower state came from starting with parallel or opposed spins."]}, "run_times": {"relaxation_and_ground_state": ["The learned potential PET-MAD, first guess at the structure, which DFT may not use (10 atoms): 12 s on 4 vCPUs (Intel Xeon).", "r²SCAN single point, 8 runs: from 12 s (10 atoms, 128 k-points, light settings) to 32 s (20 atoms, 64 k-points, spin-polarised, light settings) on 4 vCPUs (AMD EPYC), summing to 2.5 min.", "r²SCAN single point (20 atoms, 64 k-points, spin-polarised, light settings): 13 s on 16 vCPUs (AMD EPYC).", "r²SCAN relaxation (10 atoms, 192 k-points, 5 steps): 9 s on 16 vCPUs (AMD EPYC).", "r²SCAN single point with band energies (10 atoms, 196 k-points, bands at 93 k-points): 11 s on 16 vCPUs (AMD EPYC).", "r²SCAN single point with density of states (10 atoms, 147 k-points, 1,176-point k-mesh for the density of states): 12 s on 16 vCPUs (AMD EPYC).", "r²SCAN+SOC single point with density of states (10 atoms, 147 k-points, 1,176-point k-mesh for the density of states): 30 s on 16 vCPUs (AMD EPYC).", "Together these used 31 vCPU-minutes."]}}